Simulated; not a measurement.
{"formula": "LaYRh2", "space_group": "Amm2", "property": "optical response and colour of a metal", "method": {"name": "r²SCAN", "program": "dft", "known_error": "In our tests on 21 metals, its reflectance near 633 nm missed the measured one by 4 percentage points in the median, but by 19 to 28 in copper, TiN and AuAl₂, and in an earlier test by 38 in VN."}, "notes": ["The spectrum is that of independent particles, without local fields or spin–orbit coupling. The free electrons' damping isn't calculated, but taken as 0.1 eV. The transitions between bands are smeared by 0.1 eV, and their lifetimes, which would smooth peaks and dips, are left out.", "A reflectance is a flat surface's at normal incidence, and the colour is that of its mirror reflection in daylight. They and ε are means over polarisations. The film is free-standing and has that mean ε, and the sunlight is AM1.5G. The sphere is far smaller than the wavelength, and a value for a range is a mean over photon energy.", "r²SCAN misplaces the f levels of La, so the transitions from or to them are unreliable.", "The lowest plasmon is taken as the first energy at which ε₁ rises through zero with an ε₂ under 2, or under 5 if that zero is sharp. The strongest peak of energy loss can lie far higher. Over 8 eV ε₁ often grazes zero, so the plasmon can be many eV wide, and another zero could have counted. Its energy hasn't been tested against measurement."], "structure": {"cell": {"a": 4.176, "b": 3.902, "c": 10.94}, "sites": [["La", "2a", 0, 0, 0], ["Y", "2b", 0.5, 0, 0.2816], ["Rh", "2a", 0, 0, 0.7328], ["Rh", "2b", 0.5, 0, 0.5602]], "relaxed_in": "r²SCAN", "starting_structure": "a calculated one from the Alexandria database"}, "values": {"unscreened_plasma_energy_of_free_electrons_eV": 2.58, "least_unscreened_plasma_energy_over_polarisations_eV": 2.08, "polarisation_of_plasmon_and_onset": "along a", "lowest_plasmon_eV": 10.45, "interband_onset_eV": null, "reflectance_percent": {"450 nm": 55, "550 nm": 58, "633 nm": 59, "650 nm": 59}, "permittivity_at_633_nm": {"ε1": -0.26, "ε2": 28}, "interband_ε2": {"0.5 eV": 50, "0.75 eV": 44, "1 eV": 44, "1.25 eV": 36, "1.5 eV": 32, "2 eV": 27, "3 eV": 16, "5 eV": 7.6}, "plasmonic_quality_−ε1/ε2_at_633_nm": 0.01, "colour_CIELAB": {"L*": 81, "a*": 0, "b*": 3, "C*": 3}, "sunlight_absorbed_by_an_opaque_piece_percent": 41, "daylight_through_a_10_nm_film_percent": 19, "width_of_hyperbolic_range_eV": 0.0, "absorption_of_a_small_sphere_in_water_um2_per_um3": {"400 to 700 nm": 13, "700 to 1350 nm": 3.7}, "mean_interband_ε2_from_800_to_2500_nm": 41}, "ground_state": {"method": "r²SCAN", "program": "dft", "energy_above_hull_meV_per_atom": 67, "magnetic_order": "none"}, "notes_on_the_results": {"notes": ["The free electrons' plasma energy is 2.58 eV (3.2 along a, 2.4 along b and 2.1 along c). The plasmon is given for light polarised along a, where the crystal conducts best. That polarisation's ε₁ first rises through zero at 0.35 eV, but with an ε₂ of 69 that is too damped to count as a plasmon. The lowest zero that is sharp, or has little loss, is the plasmon at 10.45 eV.", "Up to 8 eV, the mean ε₂ of the transitions between bands has a local peak of 50 at 0.5 eV. For light polarised along a, the ε₂ of the transitions between bands is already over 1 at 0.3 eV, the lowest energy that is looked at, so no onset is given. A clear window, in which it stays under 1 just above the plasmon, is looked for only where the plasmon lies under 5 eV.", "At 633 nm, by axis, ε is −3.5 + 30i along a, −1.8 + 27i along b and 4.5 + 26i along c. Depending on the polarisation, it reflects 62% along a, 60% along b and 55% along c, a contrast of 7 points.", "The absorption of a small sphere of it in water has no strong, clear peak between 0.5 and 5 eV, but rises to 70 μm² per μm³ by 5 eV. The sphere's plasmon needs ε₁ near −3.5 and a small ε₂.", "From 1.22 eV to 2.76 eV, ε₁ is negative for one polarisation and positive for another, and that is the widest of several such stretches. But to count as hyperbolic it has to be larger in size than ε₂ in both, and no such range is 0.05 eV wide. Within that stretch it comes nearest at 2.56 eV, where ε is −6.2 + 18i along a, −2.8 + 17i along b and 3.2 + 20i along c."]}, "run_times": {"this_property": ["r²SCAN single point with independent-particle optics (4 atoms, 672 k-points, 336-point k-mesh for the optics, 82 bands, k·p interpolation between the k-points): 54 s on 4 vCPUs (AMD EPYC)."]}}